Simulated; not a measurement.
{"step": "CH3CH* → CH3C* + H*", "face": "CsCl-type RuSi(110)", "about": "Part of a network of reactions for the thermal atomic layer deposition of RuSi on itself. The slab was cut from the crystal at rev-vdW-DF2's lattice (a = 2.931 Å), and is 6.3 Å thick, with its lowest 50% of atoms held and Ru and Si outermost. In rev-vdW-DF2 it had the lowest surface energy of 8 endings of 5 low-index faces that aren't polar, each in its smallest cell, at chemical potentials midway between those of the film's equilibria with its two neighbouring solids. In rev-vdW-DF2's tests of this slab with Cl, CO and an adatom, a finer k-mesh than the energies' moved an energy of adsorption by up to 0.03 eV (1.5%), a wider cell (where the site was the same) by 0.02 eV (1.1%), and more held layers by 0.04 eV (2.2%), where the percentages are of those energies' mean size. The film is taken to be this form of the crystal, though it may grow in another, or be amorphous.", "method": "Plane-wave PAW DFT in our DFT code. rev-vdW-DF2 made the structures and vibrations, from starts that learned potentials proposed, and r²SCAN+rVV10, optB88-vdW and RPBE are single points on those structures. optB88-vdW is close kin to rev-vdW-DF2, so their agreement shows little, and RPBE has no dispersion, so it binds large fragments too weakly. A star marks what is adsorbed. Each fragment is alone in its cell on a clean face, where a film that grows is crowded and rough. Energies are electronic, with no zero-point energy unless they say so. The slab is Ru32Si32, with its lowest 32 atoms held, in a cell of 0.97 nm² by 22.5 Å, with a dipole correction. Its k-mesh is 2×2 shifted for structures and 3×3 for energies, which are extrapolated from a Gaussian smearing of 0.2 eV. Each energy had a search for lower electronic states. rev-vdW-DF2's also tested for a magnet, and the other methods have spin only where it found one. Wavenumbers are with the slab held still, so by the reduced mass the stretch of a bond to one of its atoms is too low, by up to about half where that atom is much the lighter. Reactants and products are each at their lowest found, and apart, from runs that aren't among those timed here. Atoms count as bonded within 1.22 times the sum of their covalent radii plus 0.1 Å, and hollows of different stacking aren't told apart.", "search": "The learned potential PET-MAD began 18 scans and 40 guesses with the bonds half made, and refined the lowest, which it also tried at 24 other places. Another learned potential climbed from 32 copies of the lowest tops. DFT tried 1 of the lowest paths, and a lower one may exist. Moves between sites and conformers are taken to be faster than the step. One calculator jumped between all these structures, which is the likely cause of any warning on its trajectory's energy.", "known_errors": ["Against 15 barriers of small molecules on Ru, Rh, Ir and NiAl, derived from measurements (three are those of functionals that match molecular beams, one of them RPBE), the mean absolute error was 0.41 eV (46% of the mean size) in rev-vdW-DF2, 0.50 (55%) in r²SCAN+rVV10, 0.35 (39%) in optB88-vdW and 0.16 (18%) in RPBE. On average rev-vdW-DF2 put the 7 from the gas 0.56 eV (77%) too low, the 5 splittings on the surface 0.29 eV (31%) too low and the 3 recombinations 0.28 eV (22%) too high. In rev-vdW-DF2, 29 differences between them of over 0.2 eV (0.87 on average) were 58% off, and 86% had the right sign. So rev-vdW-DF2 missed our pass mark (0.2 eV and 25%, with differences under 50% off and 85% right in sign). RPBE met it. Trends between faces are barely tested. No measured case had a halogen, a precursor or a large ligand, or was on Mo or a silicide.", "A random 162 steps were searched again on PET-MAD alone, about three times as hard and from another seed. In rev-vdW-DF2 its top was over 0.1 eV lower (about 14% of a typical barrier) in 24, and that much higher in 11. Only 10 of the lower ones were converged saddles that lead to the products, and those were at most 0.5 eV lower.", "As a test of the program alone, VASP made r²SCAN+rVV10 single points on the same structures for 1099 steps of smaller fragments without spin. Its barriers differed from our DFT code's by a mean 0.004 eV (0.6% of their mean size), and by at most 0.03."], "outcome": "The top is a saddle that was converged on DFT's forces, with a negative curvature along its mode. DFT relaxations from its two sides gave the structures before and after it. Those could stop at 0.05 eV/Å, so either may be a shelf and no true minimum.", "top_above_the_reactants_eV": {"rev-vdW-DF2": 0.16, "r²SCAN+rVV10": 0.2, "optB88-vdW": 0.19, "RPBE": 0.21, "range": "0.05 eV, 26% of their mean size (0.04 eV without RPBE)"}, "reaction_energy_eV": {"rev-vdW-DF2": -0.16, "r²SCAN+rVV10": -0.1, "optB88-vdW": -0.15, "RPBE": -0.08, "range": "0.08 eV, 65% of their mean size (0.06 eV without RPBE)", "signs": "agree"}, "rates": {"about": "By transition-state theory, at kT/h over the highest in free energy of the top and the two sides, with no tunnelling, diffusion or count of equivalent paths. Where two fragments meet, a constant is per site, and is to be multiplied by both coverages. The adsorbate's atoms vibrate harmonically on a rigid slab, with imaginary modes and those under 50 cm⁻¹ raised to that, which understates the entropy of what is loosely bound.", "°C": [200, 300, 400], "forward": {"rev-vdW-DF2_zero_point_change_to_the_top_eV": -0.1, "rev-vdW-DF2_prefactor_over_the_top_at_300_°C_per_s": "6.9e+12", "log10_rate_constant_per_s": {"rev-vdW-DF2": [12.1, 12.3, 12.4], "r²SCAN+rVV10": [11.6, 11.9, 12.1], "optB88-vdW": [11.7, 12.0, 12.2], "RPBE": [11.6, 11.9, 12.1], "range": [0.5, 0.4, 0.3], "range_without_RPBE": [0.5, 0.4, 0.3]}}, "backward": {"rev-vdW-DF2_zero_point_change_to_the_top_eV": 0.01, "rev-vdW-DF2_prefactor_over_the_top_at_300_°C_per_s": "3.1e+12", "log10_rate_constant_per_s": {"rev-vdW-DF2": [9.0, 9.6, 10.1], "r²SCAN+rVV10": [9.1, 9.7, 10.1], "optB88-vdW": [8.7, 9.4, 9.8], "RPBE": [9.3, 9.9, 10.3], "range": [0.6, 0.5, 0.5], "range_without_RPBE": [0.4, 0.3, 0.3]}}}, "in_rev-vdW-DF2": {"apart": {"CH3CH*": "C to 2 Ru and 1 Si; H to 1 Ru", "CH3C*": "C to 2 Ru and 1 Si", "H*": "H to 1 Ru"}, "along_the_path": {"before": {"eV_against_the_top_on_the_structures_mesh": -0.17, "parting_C1–H2_Å": 1.18, "bonded": "C to 2 Ru and 1 Si; H to 1 Ru"}, "top": {"eV_against_the_top_on_the_structures_mesh": 0.0, "parting_C1–H2_Å": 1.55, "bonded": "C to 2 Ru and 1 Si; H to 1 Ru"}, "after": {"eV_against_the_top_on_the_structures_mesh": -0.32, "parting_C1–H2_Å": 2.4, "bonded": "C to 2 Ru and 1 Si; H to 1 Ru"}}, "at_the_top": {"bonds_to_the_slab_Å": {"C1–Si(s)": [1.86], "C1–Ru(s)": [2.12, 2.17], "H2–Ru(s)": [1.65]}, "own_bonds_Å": {"C1–C3": 1.51, "C3–H4": 1.11, "C3–H5": 1.1, "C3–H6": 1.1}, "bader_charge_e": -0.94, "bader_charges_e": {"C1": -0.99, "H2": -0.04, "C3": 0.04, "H4": 0.01, "H5": 0.02, "H6": 0.01}, "work_function_eV": {"clean": 5.14, "with_it": 4.78}, "d_band_centre_of_the_bonded_atoms_when_clean_eV": -1.33, "largest_move_of_a_slab_atom_Å": 0.28, "wavenumbers_cm-1": "689i 140 190 237 340 430 466 566 983 1008 1063 1345 1411 1418 1961 2900 2962 2989", "structure_Å": "C1 0.00 0.00 1.17; H2 -0.24 -1.48 1.54; C3 0.15 0.32 2.64; H4 -0.71 -0.04 3.22; H5 0.22 1.41 2.79; H6 1.06 -0.14 3.06; Si(s) -1.24 0.81 0.04; Ru(s) 1.60 0.57 -0.10; Ru(s) -0.03 -1.79 -0.06"}}, "run_times": ["a search for a fragment's poses with the learned potential PET-MAD (70 atoms): 107 s on 16 vCPUs (AMD EPYC).", "a search for a step's saddles with the learned potential PET-MAD (70 atoms): 452 s on 16 vCPUs (AMD EPYC).", "rev-vdW-DF2 search for a saddle and its ends in our DFT code, with the learned potential PET-MAD choosing the steps (70 atoms): 218 s on 16 vCPUs (AMD EPYC).", "rev-vdW-DF2 relaxation of a slab in our DFT code (64 atoms): 22 s on 16 vCPUs (AMD EPYC).", "rev-vdW-DF2 single point on a slab in our DFT code, with a search for lower electronic states, 3 runs (64 to 70 atoms): 13 to 184 s each on 16 vCPUs (AMD EPYC).", "r²SCAN+rVV10 single point on a slab in our DFT code, with a search for lower electronic states, 2 runs (64 to 70 atoms): 57 to 105 s each on 16 vCPUs (AMD EPYC).", "optB88-vdW single point on a slab in our DFT code, with a search for lower electronic states, 2 runs (64 to 70 atoms): 25 to 31 s each on 16 vCPUs (AMD EPYC).", "RPBE single point on a slab in our DFT code, with a search for lower electronic states, 2 runs (64 to 70 atoms): 15 to 19 s each on 16 vCPUs (AMD EPYC).", "searches for saddles and their ends with a learned potential, and not DFT (70 atoms): 15 s on one shared H100.", "rev-vdW-DF2 force constants of an adsorbate by finite differences in our DFT code (70 atoms): 292 s on 16 vCPUs (AMD EPYC)."]}